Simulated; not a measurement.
{"formula": "AgGaSiSe4", "space_group": "I-4", "property": "self-trapping of a carrier as a small polaron", "of": {"carrier": "hole"}, "method": {"name": "r²SCAN+rVV10 supercell at one k-point, searched from several distortions in PBEsol, with the carrier's self-interaction avoided by taking its energy from an orbital of the distorted, neutral cell and its forces from a run with a twentieth of it", "program": "VASP 6.6.1, with our DFT code for the permittivities", "known_error": "In 34 cases in oxides and halides, of which only three were free holes, it agreed with measurement on whether a carrier traps itself."}, "notes": ["A starting distortion around a single atom was calculated for Se and Ag, and for no other element.", "The remaining notes are on the crystal's structure and ground state.", "r²SCAN+rVV10 puts Cu's and Ag's filled d levels too high, so such a compound's gap is typically 0.6 to 1.1 eV too narrow, and can close."], "values": {"trapping_energy_eV": 0.0}, "structure": {"cell": {"a": 5.749, "c": 10.253}, "sites": [["Ag", "2a", 0, 0, 0], ["Ga", "2c", 0, 0.5, 0.25], ["Si", "2b", 0, 0, 0.5], ["Se", "8g", 0.2146, 0.2336, 0.6346]], "relaxed_in": "r²SCAN+rVV10", "starting_structure": "a guess, made by putting other elements into a structure that a learned potential had relaxed, and scaling its cell"}, "ground_state": {"method": "r²SCAN+rVV10", "program": "our DFT code", "energy_above_hull_meV_per_atom": 0, "magnetic_order": "none"}, "notes_on_the_results": {"notes": ["The supercell has 56 atoms, and its images lie 11.5 Å apart. In that cell, at one mean-value k-point, away from Γ, VASP relaxed four starting distortions with PBEsol, in which none bound the hole, and then the likeliest of them with r²SCAN+rVV10. In r²SCAN+rVV10, at that k-point, the undistorted cell's highest filled orbital is 65% on Se and 33% on Ag, counting only what lies within spheres about the atoms.", "No self-trapped hole was found. From the likeliest starting structure it spread too far to count as localised in both functionals, even when the forces that it exerts on the atoms were artificially increased. So the trapping energy is given as 0. A large polaron, wider than the cell, isn't ruled out."]}, "run_times": {"this_property": ["Our DFT code, r²SCAN single point, 2 runs (7 atoms): 9 s (4×4×4 k-mesh) and 13 s (245 k-points) on 4 vCPUs (AMD EPYC).", "Our DFT code, r²SCAN single point with band energies, 2 runs (7 atoms, 4×4×4 k-mesh): 8 s (bands at 13 k-points) and 14 s (bands at 63 k-points) on 4 vCPUs (AMD EPYC).", "Our DFT code, r²SCAN DFPT Γ-point phonons, permittivity and Born charges with their ground state (7 atoms, 5×5×5 k-mesh, further k-points of its own for the field's response): 51 s on 16 vCPUs (Intel Xeon).", "pydefect, finite-size charge corrections, 2 runs: 2 s each on 4 vCPUs."]}}